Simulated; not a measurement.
{"formula": "Ti2CBi", "space_group": "R-3m", "property": "optical response and colour of a metal", "method": {"name": "r²SCAN", "program": "dft", "known_error": "In our tests on 21 metals, its reflectance near 633 nm missed the measured one by 4 percentage points in the median, but by 19 to 28 in copper, TiN and AuAl₂, and in an earlier test by 38 in VN."}, "notes": ["The spectrum is that of independent particles, without local fields or spin–orbit coupling. The free electrons' damping isn't calculated, but taken as 0.1 eV. The transitions between bands are smeared by 0.1 eV, and their lifetimes, which would smooth peaks and dips, are left out.", "A reflectance is a flat surface's at normal incidence, and the colour is that of its mirror reflection in daylight. They and ε are means over polarisations. The film is free-standing and has that mean ε, and the sunlight is AM1.5G. The sphere is far smaller than the wavelength, and a value for a range is a mean over photon energy. The dip is the lowest clear local minimum from 390 to 750 nm, and its place is only rough.", "These are the figures of the magnetic order that is given, and can change much with that order. The plasma energy and colour can be far off if the moments are false.", "The lowest plasmon is taken as the first energy at which ε₁ rises through zero with an ε₂ under 2, or under 5 if that zero is sharp. The strongest peak of energy loss can lie far higher. Over 8 eV ε₁ often grazes zero, so the plasmon can be many eV wide, and another zero could have counted. Its energy hasn't been tested against measurement."], "caution": "The crystal's structure or ground state is in some doubt; see the notes after the results.", "values": {"unscreened_plasma_energy_of_free_electrons_eV": 5.3, "least_unscreened_plasma_energy_over_polarisations_eV": 3.05, "polarisation_of_plasmon_and_onset": "across c", "lowest_plasmon_eV": 15.65, "interband_onset_eV": null, "reflectance_percent": {"450 nm": 48, "550 nm": 56, "633 nm": 58, "650 nm": 59}, "permittivity_at_633_nm": {"ε1": -4.8, "ε2": 21}, "dip_in_reflectance": {"wavelength_nm": 480, "reflectance_percent": 45}, "interband_ε2": {"0.5 eV": 67, "0.75 eV": 41, "1 eV": 28, "1.25 eV": 21, "1.5 eV": 22, "2 eV": 20, "3 eV": 13, "5 eV": 13}, "plasmonic_quality_−ε1/ε2_at_633_nm": 0.23, "colour_CIELAB": {"L*": 79, "a*": 1, "b*": 7, "C*": 7}, "sunlight_absorbed_by_an_opaque_piece_percent": 40, "daylight_through_a_10_nm_film_percent": 27, "width_of_hyperbolic_range_eV": 0.0, "absorption_of_a_small_sphere_in_water_um2_per_um3": {"400 to 700 nm": 16, "700 to 1350 nm": 5.5}, "mean_interband_ε2_from_800_to_2500_nm": 33}, "structure": {"cell": {"a": 3.288, "c": 20.658}, "sites": [["Ti", "6c", 0, 0, 0.2838], ["C", "3a", 0, 0, 0], ["Bi", "3b", 0, 0, 0.5]], "relaxed_in": "r²SCAN", "starting_structure": "a calculated one from the Alexandria database"}, "ground_state": {"method": "r²SCAN", "program": "dft", "energy_above_hull_meV_per_atom": 81, "magnetic_order": "ferromagnetic", "kind_of_order_is_decided_in_this_method": false}, "notes_on_the_results": {"notes": ["The free electrons' plasma energy is 5.30 eV (6.1 across c and 3.1 along c). The plasmon is given for light polarised across c, where the crystal conducts best. That polarisation's ε₁ first rises through zero at 4.23 eV, but with an ε₂ of 10 that is too damped to count as a plasmon. The lowest zero that is sharp, or has little loss, is the plasmon at 15.65 eV.", "Up to 8 eV, the mean ε₂ of the transitions between bands has local peaks of 16 at 2.8 eV, 13 at 4.9 eV and 7.5 at 6.6 eV. For light polarised across c, the ε₂ of the transitions between bands is already over 1 at 0.3 eV, the lowest energy that is looked at, so no onset is given. A clear window, in which it stays under 1 just above the plasmon, is looked for only where the plasmon lies under 5 eV.", "At 633 nm, by axis, ε is −7.5 + 23i across c and 0.56 + 16i along c. Depending on the polarisation, it reflects 63% across c and 49% along c, a contrast of 13 points by the unrounded values.", "The absorption of a small sphere of it in water has no strong, clear peak between 0.5 and 5 eV, but rises to 41 μm² per μm³ by 5 eV. The sphere's plasmon needs ε₁ near −3.5 and a small ε₂.", "From 1.17 eV to 4.22 eV, ε₁ is negative for one polarisation and positive for another, and that is the widest of several such stretches. But to count as hyperbolic it has to be larger in size than ε₂ in both, and no such range is 0.05 eV wide. Within that stretch it comes nearest at 2.43 eV, where ε is −5.2 + 13i across c and 3.8 + 8.9i along c.", "The remaining notes are on the crystal's structure and ground state.", "The crystal lies 81 meV per atom above another structure of this formula, one built by analogy with a form of Ti₂AuC, in space group P2_1/m.", "The magnetic order is undecided, since the lowest states are too close to rank with confidence. DFT often gives a metal weak moments that the real one lacks, so this one's may not be real."]}, "run_times": {"this_property": ["r²SCAN single point with independent-particle optics (4 atoms, 3,200 k-points, 54 bands, k·p interpolation between the k-points, spin-polarised): 74 s on 4 vCPUs (Intel Xeon)."]}}